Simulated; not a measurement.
{"formula": "Y4NiGa", "space_group": "P2_1/m", "property": "plasma frequency and Fermi velocity", "method": {"name": "r²SCAN", "program": "The DFT code and BoltzTraP2 26.3.1", "known_error": "In our tests on 28 metals, its plasma frequencies missed the measured ones by 13% in the median and were mostly too high, most of all in the magnets Fe and FeSn, at 1.7 and 2.6 times the measured."}, "notes": ["BoltzTraP2 interpolated the bands from 3860 irreducible k-points. The sums over the Fermi surface are at 300 K, without spin–orbit coupling. The plasma frequency is Drude's, unscreened. All electrons are taken to have one mean free path λ, which isn't calculated. Correlations that make electrons heavier are left out.", "These are the figures of the magnetic order that is given, and can change much with that order."], "caution": "The crystal's structure or ground state is in some doubt; see the notes after the results.", "structure": {"cell": {"a": 6.176, "b": 6.823, "c": 7.847, "beta": 108.18}, "sites": [["Y", "2e", 0.0507, 0.25, 0.3945], ["Y", "2e", 0.0836, 0.25, 0.8896], ["Y", "4f", 0.4972, 0.0014, 0.2776], ["Ni", "2e", 0.7453, 0.25, 0.5667], ["Ga", "2e", 0.6912, 0.25, 0.0435]], "relaxed_in": "r²SCAN", "starting_structure": "a calculated one from the Alexandria database"}, "values": {"plasma_frequency_eV": 1.56, "rms_fermi_velocity_1e5_m_per_s": 1.74, "resistivity_times_mean_free_path_1e-16_ohm_m2": 39.4, "lowest_plasma_frequency_eV": 1.06, "highest_plasma_frequency_eV": 1.99, "resistivity_times_mean_free_path_along_best_axis_1e-16_ohm_m2": 28.2, "resistivity_times_mean_free_path_along_worst_axis_1e-16_ohm_m2": 67.0}, "ground_state": {"method": "r²SCAN", "program": "dft", "energy_above_hull_meV_per_atom": 71, "magnetic_order": "antiferromagnetic"}, "notes_on_the_results": {"notes": ["The plasma frequency is 1.99 eV at 7° from c, 1.51 at 7° from the normal to the bc plane and 1.06 along b, with a root mean square of 1.56. On their own k-mesh, these sums have 0.81 states per eV and atom at the Fermi level.", "The resistivity times λ is 28.2 × 10⁻¹⁶ Ω m² at 8° from the normal to the ab plane, 38.7 at 8° from a and 67.0 along b, with a harmonic mean of 39.4.", "The remaining notes are on the crystal's structure and ground state.", "Only some starts reach its moments, and DFT often gives such a metal moments that the real one lacks, so this one's may not be real."]}, "run_times": {"this_property": ["r²SCAN single point with band energies, 15 runs (12 atoms, 288 k-points, spin-polarised): from 2.5 min (bands at 320 k-points) to 6.4 min (bands at 679 k-points) on 16 vCPUs (Intel Xeon), summing to 57 min.", "BoltzTraP2, band interpolation and Boltzmann transport, 4 runs (12 atoms, 14 bands): from 3 s (77 irreducible k-points) to 11 s (1,358 irreducible k-points) on 4 vCPUs (AMD EPYC), summing to 24 s.", "BoltzTraP2, band interpolation and Boltzmann transport (12 atoms, 14 bands, 3,860 irreducible k-points): 37 s on 32 vCPUs (AMD EPYC).", "Together these used 15 vCPU-hours."]}}